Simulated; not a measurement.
{"title": "H₂(g) → H* + H*, at the two atoms of one dimer (bare As and bare As) on InAs(001)-β2(2×4)", "sort": "dissociative adsorption", "process": "epitaxy on InAs from the vapour, or its doping, pretreatment or contamination", "equation": "H₂(g) → H* + H*", "surface": "InAs(001)-β2(2×4): two As dimers on top and one in a trench. It is clean. The site is the two atoms of one dimer (As and As), which are bare. That dimer is a top one. In the equation, * marks a group on the surface.", "molecules": ["hydrogen"], "series": [{"series": "dissociative adsorption, as the crystal changes (reaction: H₂(g) → H* + H*; face: (001)-β2(2×4); cover of the other sites: none; at the two atoms of one dimer (bare As and bare As))", "what_changes": "the crystal", "here": "InAs"}, {"series": "dissociative adsorption, as the reaction changes (crystal: InAs; face: (001)-β2(2×4); cover of the other sites: none; at the two atoms of one dimer (bare As and bare As))", "what_changes": "the reaction", "here": "H₂(g) → H* + H*"}, {"series": "dissociative adsorption, as the face changes (reaction: H₂(g) → H* + H*; crystal: InAs; cover of the other sites: none)", "what_changes": "the face", "here": "(001)-β2(2×4), at the two atoms of one dimer (bare As and bare As)"}], "method": {"slab": "The slab has 7 atomic layers, and was built at the bulk's r²SCAN+rVV10 lattice constants. Its lowest two layers are held, as is the underside's ending of H on three dangling bonds in four. The top's reconstruction and cover were chosen, and weren't tested against others. For this record DFT relaxed all but the 56 held atoms of the slab's 124 (In₄₄As₅₆H₂₄), in a periodic cell of 17.20 by 17.20 Å at 90° (2.96 nm²) that is 27.5 Å high.", "dft": "Plane-wave PAW DFT in our DFT code, with a cutoff of 510 eV (around which the plane waves fade out), the single k-point (0.25, 0.25), Gaussian smearing of 0.02 eV and a dipole correction. Each gas is one molecule in a box, at the same cutoff. Structures were converged on r²SCAN+rVV10's own forces, to 0.03 eV/Å unless a doubt says otherwise, by our optimiser, in which a learned potential only chooses the next point. Each energy is then a single point with a search for lower electronic states, magnetic ones included. The values in HSE06-D3(BJ), rev-vdW-DF2 and RPBE are such single points on r²SCAN+rVV10's structures, and not those methods' own minima or saddles. RPBE has no dispersion term, so can put a state that dispersion binds, as it does a large adsorbed molecule, far too high.", "search": "Paths were searched with the potential PET-MAD (PET-MAD-S 1.6, learned from r²SCAN without spin), with D3(BJ) added. From 2 choices of reacting atoms it relaxed 105 poses with the bonds half made, tried to climb from 11 of them to saddles, and drove the bonds from 10 other starts, and found 20 paths, repeats included. One of the lowest paths was then tried in DFT. Each saddle has a negative curvature in DFT, and was followed down on both sides. A lower path, or another reaction altogether, may exist. Any barrier between the gas and the path's start wasn't searched for in DFT.", "zero_point_terms": "They are harmonic, from the vibrations of 8 atoms at and around the reacting bonds, with all the others held. Each is for r²SCAN+rVV10's own states, and needn't suit a method whose value is between others.", "warnings": "The optimiser's points go through the program's interface for dynamics, which can warn of a trajectory's energy whenever the search jumps to an unrelated structure. A real change of electronic state at a given structure shows against its single point, and is then listed as a doubt."}, "known_errors": ["This sort of step missed our check against measurements. Against 3 measured activation energies of hydrides' and HCl's sticking on Si(001) and Ge(001), with zero-point terms added and the lowest of our mechanisms for each, r²SCAN+rVV10 was off by 0.33 eV on average (98% of their mean size), and too low in each. On the same structures the error was 0.26 eV (77%) in HSE06-D3(BJ), 0.21 eV (62%) in rev-vdW-DF2, 0.19 eV (57%) in RPBE. An apparent activation energy of sticking is only a rough measure of the saddle's energy from the gas.", "In 94 random steps of this kind, a second search with two to four times the tries found a path more than 0.1 eV lower, or one with no barrier, in 6, where barriers averaged 1.0 eV. Six slower ones hadn't ended, and neither search can find a mechanism that wasn't among its routes.", "On our structures, mostly of non-metals, VASP's single points repeated 133 of r²SCAN+rVV10's barriers to 0.008 eV on average (1% of their mean size), and 159 reaction energies to 0.012 eV (1%). A finer k-mesh moved such values by under 0.01 eV on average (under 1%), and by 0.17 eV at most.", "Energies are electronic ones, extrapolated to no smearing, with no zero-point, thermal or entropy terms and no spin–orbit coupling. They hold for this slab and coverage, and the slab's size wasn't varied for this case."], "reacting_bonds": {"site_and_mechanism": "H goes to a surface As atom and H to the other", "bonds_to_form": ["H125–As6", "H126–As4"], "bonds_to_break": ["H125–H126"], "bonds_free_to_break_or_stay": ["As4–As6"]}, "outcome": "One saddle was found on the path.", "values": [{"quantity": "barrier", "definition": "The energy of the saddle less that of the adsorbed complex. The path itself starts 0.06 eV above the latter, and no barrier between those two was calculated.", "eV": {"r²SCAN+rVV10": 2.3, "HSE06-D3(BJ)": 2.37, "rev-vdW-DF2": 2.16, "RPBE": 2.2}, "agreement": "The slab's 3 methods with dispersion span 0.21 eV, or 9% of r²SCAN+rVV10's value.", "zero_point_term_to_add_eV": {"r²SCAN+rVV10": -0.07}}, {"quantity": "saddle's energy from the gas", "definition": "The energy of the saddle less that of the reactants apart. It's negative where the saddle lies below the gas's level.", "eV": {"r²SCAN+rVV10": 2.21, "HSE06-D3(BJ)": 2.23, "rev-vdW-DF2": 2.08, "RPBE": 2.25}, "agreement": "The slab's 3 methods with dispersion agree on the sign, and span 0.15 eV, or 7% of r²SCAN+rVV10's value. RPBE, without dispersion, has the same sign as r²SCAN+rVV10.", "zero_point_term_to_add_eV": {"r²SCAN+rVV10": 0.0}}, {"quantity": "reverse barrier", "definition": "The energy of the saddle less that of the path's end.", "eV": {"r²SCAN+rVV10": 1.44, "HSE06-D3(BJ)": 1.5, "rev-vdW-DF2": 1.29, "RPBE": 1.36}, "agreement": "The slab's 3 methods with dispersion span 0.21 eV, or 15% of r²SCAN+rVV10's value.", "zero_point_term_to_add_eV": {"r²SCAN+rVV10": -0.12}}, {"quantity": "largest rise", "definition": "Each method's own largest rise from one state to a later one, between the reactants and the products, among the states that it calculated. In r²SCAN+rVV10 it's from the adsorbed complex to the saddle.", "eV": {"r²SCAN+rVV10": 2.3, "HSE06-D3(BJ)": 2.37, "rev-vdW-DF2": 2.16, "RPBE": 2.25}, "agreement": "The slab's 3 methods with dispersion span 0.21 eV, or 9% of r²SCAN+rVV10's value.", "zero_point_term_to_add_eV": {"r²SCAN+rVV10": -0.07}}, {"quantity": "adsorption energy", "definition": "The energy of the adsorbed complex less that of the reactants apart. It's negative where the gas binds, before it reacts. Only places near the reacting sites were searched.", "eV": {"r²SCAN+rVV10": -0.09, "HSE06-D3(BJ)": -0.13, "rev-vdW-DF2": -0.08, "RPBE": 0.06}, "agreement": "The slab's 3 methods with dispersion agree on the sign, and span 0.05 eV. RPBE, without dispersion, has the opposite sign to r²SCAN+rVV10.", "zero_point_term_to_add_eV": {"r²SCAN+rVV10": 0.07}}, {"quantity": "reaction energy", "definition": "The energy of the path's end less that of the reactants apart. It's negative where the step releases energy. The product is the minimum in which this path ends, and may not be the lowest.", "eV": {"r²SCAN+rVV10": 0.76, "HSE06-D3(BJ)": 0.73, "rev-vdW-DF2": 0.8, "RPBE": 0.89}, "agreement": "The slab's 3 methods with dispersion agree on the sign, and span 0.07 eV, or 9% of r²SCAN+rVV10's value. RPBE, without dispersion, has the same sign as r²SCAN+rVV10.", "zero_point_term_to_add_eV": {"r²SCAN+rVV10": 0.12}}, {"quantity": "reaction energy to the lowest product found", "definition": "The same equation's energy, to the lowest product of a separate search over sites and conformers, which was built by rule and relaxed by DFT. No path to that product was calculated. This case's series take this value. Its route or site, before it relaxed: H goes to a surface As atom and H to the other. In it As4 is bonded to H126, In14 and In13; As6 is bonded to H125, In17 and In16; H125 is bonded to As6; H126 is bonded to As4.", "eV": {"r²SCAN+rVV10": -0.27, "HSE06-D3(BJ)": -0.35, "rev-vdW-DF2": -0.09, "RPBE": 0.01}, "agreement": "The slab's 3 methods with dispersion agree on the sign, and span 0.26 eV, or 96% of r²SCAN+rVV10's value."}], "rate_constants": {"about": "log₁₀ of rates in s⁻¹ over one saddle at one site, by harmonic transition-state theory. Each takes its method's energies, and r²SCAN+rVV10's quantum vibrations of the atoms that the zero-point terms cover, with those under 50 cm⁻¹ raised to that. The spread is that of the methods with dispersion. It isn't the whole error, since tunnelling, other paths, anharmonic motion and the other atoms' entropy are left out. None is given where a barrier is too low for the theory, or from a molecule that the method binds by under 3kT. They haven't been checked against measurements, and aren't rates of growth or etching.", "tables": [{"of": "From the gas over the saddle. It's for a free site and an ideal gas at 1 Torr, and holds while adsorbed molecules mostly desorb again. None is given where they would mostly fill the site.", "rates": [{"celsius": 400, "log10_per_second": {"r²SCAN+rVV10": -11.5, "HSE06-D3(BJ)": -11.7, "rev-vdW-DF2": -10.5, "RPBE": -11.8}, "spread_in_decades": 1.2}, {"celsius": 550, "log10_per_second": {"r²SCAN+rVV10": -8.5, "HSE06-D3(BJ)": -8.7, "rev-vdW-DF2": -7.7, "RPBE": -8.8}, "spread_in_decades": 1.0}, {"celsius": 700, "log10_per_second": {"r²SCAN+rVV10": -6.4, "HSE06-D3(BJ)": -6.6, "rev-vdW-DF2": -5.8, "RPBE": -6.7}, "spread_in_decades": 0.8}]}, {"of": "Backwards from the path's end over the saddle.", "rates": [{"celsius": 400, "log10_per_second": {"r²SCAN+rVV10": 3.2, "HSE06-D3(BJ)": 2.8, "rev-vdW-DF2": 4.4, "RPBE": 3.8}, "spread_in_decades": 1.6}, {"celsius": 550, "log10_per_second": {"r²SCAN+rVV10": 5.1, "HSE06-D3(BJ)": 4.7, "rev-vdW-DF2": 6.0, "RPBE": 5.5}, "spread_in_decades": 1.3}, {"celsius": 700, "log10_per_second": {"r²SCAN+rVV10": 6.4, "HSE06-D3(BJ)": 6.1, "rev-vdW-DF2": 7.2, "RPBE": 6.8}, "spread_in_decades": 1.1}]}]}, "states": {"about": "All of these are r²SCAN+rVV10's, unless a key names another method. An atom's number is its place in the cell, and a bonded neighbour is any atom within about 1.3 times the sum of the covalent radii, which at a saddle can be a mere contact. Energies count from the surface before the step, with any arriving gas far away. An imaginary wavenumber is from DFT's curvature along a direction that the optimiser's model gave, so its size is a lower limit. Stiff vibrations are the harmonic ones above 1300 cm⁻¹, of the atoms around the reacting bonds alone. Bader's charges are left out where their basins were doubtful, and on a slab with covalent bonds between like atoms, where their signs can mislead. Löwdin's are on another scale, and are too positive by the electrons that their orbitals miss, as their mean shows. A slab's gap and edges are those of the whole thin slab at its k-points, surface states and underside included, so they aren't the material's own. Those points omit Γ, so they can overstate even the slab's gap, and serve only to compare states. Where a molecule has no bound empty level, its LUMO is a state of its box. The dipole is the whole cell's, and is positive where its positive end is on top.", "in_order": [{"state": "the surface before the step", "is": "a minimum", "lengths_Å": {"As4–As6": 2.48}, "bonded_neighbours_Å": {"As4": "As6 2.48, In14 2.59, In13 2.71", "As6": "As4 2.48, In17 2.59, In16 2.72"}, "loewdin_charges_e": {"As4": -0.12, "As6": -0.12, "mean of all atoms": 0.03}, "gap_eV": {"r²SCAN+rVV10": 1.1, "HSE06-D3(BJ)": 1.47}, "band_edges_from_the_vacuum_eV": {"r²SCAN+rVV10": {"highest_filled": -5.26, "lowest_empty": -4.15}, "HSE06-D3(BJ)": {"highest_filled": -5.45, "lowest_empty": -3.98}}, "dipole_e_Å": -0.65}, {"state": "the arriving gas", "is": "a molecule of H₂", "lengths_Å": {"H125–H126": 0.74}, "stiff_vibrations_per_cm": [4431], "bonded_neighbours_Å": {"H125": "H126 0.74", "H126": "H125 0.74"}, "loewdin_charges_e": {"H125": 0.04, "H126": 0.04, "mean of all atoms": 0.04}, "homo_lumo_gap_eV": {"r²SCAN+rVV10": 10.91, "HSE06-D3(BJ)": 11.48}}, {"state": "the adsorbed complex", "is": "a minimum off the path, the lowest that was found with the gas whole, which may lie at another site", "energy_eV": -0.09, "lengths_Å": {"H125–H126": 0.75, "H126–As32": 3.21, "H126–In48": 3.43}, "stiff_vibrations_per_cm": [4331], "bonded_neighbours_Å": {"As32": "As36 2.50, In48 2.65, In45 2.66", "In48": "As64 2.62, As32 2.65, As60 2.67, As31 2.69", "H125": "H126 0.75", "H126": "H125 0.75"}, "loewdin_charges_e": {"As32": -0.16, "In48": 0.24, "H125": 0.03, "H126": 0.03, "mean of all atoms": 0.03}, "gap_eV": {"r²SCAN+rVV10": 1.11, "HSE06-D3(BJ)": 1.47}, "dipole_e_Å": -0.65}, {"state": "the path's start", "is": "a minimum", "energy_eV": -0.03, "lengths_Å": {"H125–As6": 3.49, "H126–As4": 3.61, "H125–H126": 0.74, "As4–As6": 2.48}}, {"state": "the saddle", "is": "a saddle", "energy_eV": 2.21, "lengths_Å": {"H125–As6": 1.65, "H126–As4": 1.73, "H125–H126": 1.26, "As4–As6": 2.5}, "angles_deg": {"H126–H125–As6": 119, "As4–As6–H125": 66, "H125–H126–As4": 104, "As6–As4–H126": 70}, "imaginary_wavenumber_per_cm": 1368, "stiff_vibrations_per_cm": [1523], "bonded_neighbours_Å": {"As4": "H126 1.73, As6 2.50, In14 2.74, In13 2.88", "As6": "H125 1.65, As4 2.50, In17 2.61, In16 2.70", "H125": "As6 1.65", "H126": "As4 1.73"}, "loewdin_charges_e": {"As4": 0.0, "As6": -0.04, "H125": 0.08, "H126": -0.05, "mean of all atoms": 0.03}, "gap_eV": {"r²SCAN+rVV10": 0.91, "HSE06-D3(BJ)": 1.18}, "dipole_e_Å": -0.45}, {"state": "the path's end", "is": "a minimum", "energy_eV": 0.76, "lengths_Å": {"H125–As6": 1.51, "H126–As4": 1.53, "H125–H126": 3.4, "As4–As6": 2.47}, "stiff_vibrations_per_cm": [2130, 2189], "bonded_neighbours_Å": {"As4": "H126 1.53, As6 2.47, In14 2.74", "As6": "H125 1.51, As4 2.47, In17 2.61, In16 2.80", "H125": "As6 1.51", "H126": "As4 1.53"}, "loewdin_charges_e": {"As4": -0.03, "As6": 0.02, "H125": 0.05, "H126": 0.01, "mean of all atoms": 0.03}, "gap_eV": {"r²SCAN+rVV10": 1.03, "HSE06-D3(BJ)": 1.35}, "dipole_e_Å": -0.42, "other_bonds_since_the_reactants": "In13–In14 formed, and As4–In13 parted"}]}, "structures": {"about": "Positions in Å of the reacting groups and the atoms that hold them, with the vacuum along +z. The slab is periodic in its plane, so two bonded atoms may be printed a cell apart. The minima and saddles are r²SCAN+rVV10's.", "the path's start": "As4 8.65 7.35 16.25; As6 8.65 9.83 16.25; In13 6.55 6.69 14.65; In14 10.19 6.61 14.31; In16 6.55 10.51 14.66; In17 10.19 10.58 14.32; H125 6.59 8.90 18.91; H126 6.56 8.17 19.08", "the saddle": "As4 8.62 7.62 16.60; As6 8.59 10.05 16.01; In13 6.65 6.69 14.71; In14 9.84 6.55 14.41; In16 6.36 10.60 14.58; In17 10.38 10.64 14.21; H125 8.72 9.76 17.63; H126 8.69 8.58 18.05", "the path's end": "As4 9.92 8.17 17.00; As6 8.84 10.14 15.96; In13 6.78 6.53 14.50; In14 9.64 6.74 14.68; In16 6.44 10.51 14.56; In17 10.51 10.74 14.05; H125 9.00 11.18 17.04; H126 11.31 8.72 16.72"}, "run_times": ["relaxations with the learned potential PET-MAD and D3(BJ) (124 atoms): 26 s on 8 vCPUs (AMD EPYC).", "search for the step's paths with the learned potential PET-MAD and D3(BJ) (126 atoms): 577 s on 16 vCPUs (Intel Xeon).", "r²SCAN+rVV10 relaxation in our DFT code, with the learned potential PET-MAD choosing the steps, 11 runs (124 to 126 atoms): 107 to 809 s each on 16 vCPUs (AMD EPYC, Intel Xeon).", "r²SCAN+rVV10 single point in our DFT code, with a search for lower electronic states, 14 runs (124 to 126 atoms): 218 to 932 s each on 16 vCPUs (AMD EPYC, AMD EPYC 9755, Intel Xeon).", "r²SCAN+rVV10 relaxation of a molecule in our DFT code, with the learned potential PET-MAD choosing the steps (2 atoms): 15 s on 8 vCPUs (AMD EPYC).", "r²SCAN+rVV10 single point of a molecule in our DFT code, with a search for lower electronic states (2 atoms): 18 s on 8 vCPUs (AMD EPYC).", "r²SCAN+rVV10 search for saddles and their ends in our DFT code, with the learned potential PET-MAD choosing the steps (126 atoms): 5,033 s on 16 vCPUs (Intel Xeon).", "search for the lowest product with the learned potential PET-MAD and D3(BJ) (126 atoms): 163 s on 16 vCPUs (Intel Xeon).", "rev-vdW-DF2 single point in our DFT code, with a search for lower electronic states, 2 runs (124 to 126 atoms): 139 to 176 s each on 16 vCPUs (AMD EPYC).", "RPBE single point in our DFT code, with a search for lower electronic states, 2 runs (124 to 126 atoms): 146 to 158 s each on 16 vCPUs (AMD EPYC).", "HSE06-D3(BJ) single point in our DFT code, with a search for lower electronic states (126 atoms): 46 s on one H100.", "rev-vdW-DF2 single point of a molecule in our DFT code, with a search for lower electronic states (2 atoms): 9 s on 8 vCPUs (AMD EPYC).", "RPBE single point of a molecule in our DFT code, with a search for lower electronic states (2 atoms): 6 s on 8 vCPUs (AMD EPYC).", "HSE06-D3(BJ) single point of a molecule in our DFT code, with a search for lower electronic states (2 atoms): 9 s on 8 vCPUs (AMD EPYC).", "HSE06-D3(BJ) single point in our DFT code, with a search for lower electronic states (124 atoms): 46 s on one H200.", "rev-vdW-DF2 single points on 3 structures in our DFT code, with a search for lower electronic states (126 atoms): 1,224 s on 16 vCPUs (AMD EPYC 9755).", "RPBE single points on 3 structures in our DFT code, with a search for lower electronic states (126 atoms): 422 s on 16 vCPUs (AMD EPYC).", "HSE06-D3(BJ) single points on 3 structures in our DFT code, with a search for lower electronic states (126 atoms): 132 s on one H100.", "r²SCAN+rVV10 force constants by finite differences in our DFT code, 4 runs (124 to 126 atoms): 924 to 2,353 s each on 16 vCPUs (AMD EPYC, Intel Xeon 6975P-C).", "r²SCAN+rVV10 force constants by finite differences in our DFT code (2 atoms): 22 s on 8 vCPUs (AMD EPYC)."]}